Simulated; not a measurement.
{"formula": "Sr2Pd2Bi3", "space_group": "Cmcm", "property": "plasma frequency and Fermi velocity", "method": {"name": "r²SCAN+rVV10", "program": "The DFT code and BoltzTraP2 26.3.1", "known_error": "In our tests on 28 metals, its plasma frequencies missed the measured ones by 13% in the median and were mostly too high, most of all in the magnets Fe and FeSn, at 1.7 and 2.6 times the measured."}, "notes": ["BoltzTraP2 interpolated the bands from 1782 irreducible k-points. The sums over the Fermi surface are at 300 K, without spin–orbit coupling. The plasma frequency is Drude's, unscreened. All electrons are taken to have one mean free path λ, which isn't calculated. Correlations that make electrons heavier are left out."], "structure": {"cell": {"a": 4.851, "b": 21.505, "c": 7.374}, "sites": [["Sr", "4c", 0, 0.0307, 0.25], ["Sr", "4c", 0, 0.8366, 0.25], ["Pd", "8f", 0, 0.2924, 0.5482], ["Bi", "4c", 0, 0.2141, 0.25], ["Bi", "8f", 0, 0.4211, 0.0342]], "relaxed_in": "r²SCAN+rVV10", "starting_structure": "a calculated one from the Alexandria database"}, "values": {"plasma_frequency_eV": 2.66, "rms_fermi_velocity_1e5_m_per_s": 4.77, "resistivity_times_mean_free_path_1e-16_ohm_m2": 34.9, "lowest_plasma_frequency_eV": 1.96, "highest_plasma_frequency_eV": 3.03, "resistivity_times_mean_free_path_along_best_axis_1e-16_ohm_m2": 27.7, "resistivity_times_mean_free_path_along_worst_axis_1e-16_ohm_m2": 54.1}, "ground_state": {"method": "r²SCAN+rVV10", "program": "dft", "energy_above_hull_meV_per_atom": 45, "magnetic_order": "none"}, "notes_on_the_results": {"notes": ["The plasma frequency is 3.03 eV along a, 2.88 along c and 1.96 along b, with a root mean square of 2.66. On their own k-mesh, these sums have 0.33 states per eV and atom at the Fermi level.", "The resistivity times λ is 27.7 × 10⁻¹⁶ Ω m² along a, 31.8 along c and 54.1 along b, with a harmonic mean of 34.9."]}, "run_times": {"this_property": ["r²SCAN+rVV10 single point with band energies, 10 runs (14 atoms, 120 k-points): from 16 s (bands at 51 k-points) to 64 s (bands at 891 k-points) on 16 vCPUs, summing to 7.9 min.", "BoltzTraP2, band interpolation and Boltzmann transport, 5 runs (14 atoms): from 3 s (7 bands, 108 irreducible k-points) to 18 s (7 bands, 1,782 irreducible k-points) on 4 vCPUs (Intel Xeon), summing to 33 s.", "Together these used 2.1 vCPU-hours."]}}